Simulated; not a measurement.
{"formula": "Sc4CN", "space_group": "P2/m", "property": "Bader charges", "method": {"name": "r²SCAN, with Bader's analysis of the density", "program": "our DFT code", "known_error": "In our tests on over 100 crystals, our DFT code's and VASP's mean charges of an element differed by 0.01 e in the median, and by about 0.3 e at most, in perchlorates, where our DFT code's match a calculation with all the electrons."}, "notes": ["Sites are numbered by element in the order of the structure's list, and are given only where an element's atoms differ by 0.05 e or more.", "A Bader charge is not an oxidation state: in a salt it's usually smaller, and in an alloy it also counts how the atoms share the space.", "Our own script averages the atoms' charges, and gives any maximum of the density on a bond between two like atoms of a non-metal or metalloid to those atoms.", "Electrons between the atoms, as in an electride, count as an atom's unless the density has a maximum there."], "caution": "The crystal's structure or ground state is in some doubt; see the notes after the results.", "structure": {"cell": {"a": 5.471, "b": 3.281, "c": 5.672, "beta": 90.06}, "sites": [["Sc", "2m", 0.2231, 0, 0.3356], ["Sc", "2n", 0.2266, 0.5, 0.8309], ["C", "1a", 0, 0, 0], ["N", "1f", 0, 0.5, 0.5]], "relaxed_in": "r²SCAN", "starting_structure": "a calculated one from the Alexandria database"}, "values": {"mean_charges_e": {"Sc": 1.16, "C": -2.38, "N": -2.03}, "charges_of_unlike_sites_e": {"Sc1": 1.07, "Sc2": 1.24}, "mean_basin_volumes_Å3": {"Sc": 16.3, "C": 18.8, "N": 15.4}, "electrons_outside_the_atoms_per_formula_unit": 0.22}, "ground_state": {"method": "r²SCAN", "program": "our DFT code", "energy_above_hull_meV_per_atom": 31, "magnetic_order": "antiferromagnetic"}, "notes_on_the_results": {"notes": ["The density has maxima away from the nuclei, whose 0.22 electrons per formula unit belong to no atom.", "The basins leave out 2% of the cell, where the density is under 0.001 electrons per bohr³ or belongs to no atom.", "The remaining notes are on the crystal's structure and ground state.", "Only some starts reach its moments, and DFT often gives such a metal moments that the real one lacks, so this one's may not be real."]}, "run_times": {"this_property": ["Our DFT code, r²SCAN single point with Bader charges (6 atoms, 882 k-points, spin-polarised): 58 s on 16 vCPUs (AMD EPYC)."]}}